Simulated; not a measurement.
{"material": "amorphous SiO₂/largely crystalline HfO₂ with an oxide layer of 75% Sc and 25% Zr", "family": "dipole layers between amorphous silica and largely crystalline hafnia", "design": {"dopant": "Sc", "codopant": "Zr", "share": 25}, "added_cations_1e14_per_cm2": {"Sc": 5.44, "Zr": 1.81}, "method": "Learned potentials made this structure. NEP89 quenched the two films, and PET-MAD relaxed them, and then, with every mass set to 25 u, melted the middle of the stack at 5000 K, held it at 3200 K for 4.5 ps, cooled it to 1400 K in 9 ps and then to 100 K, and relaxed it. r²SCAN at 500 eV (PAW, Γ point, dipole correction) then relaxed it for up to 12 steps, towards 0.12 eV/Å. Atoms tagged 0 stayed where the potentials put them, and those tagged 2 moved as one body. The undoped stacks' and crystalline oxides' values were calculated beforehand in the DFT code, with the same PAW files. A threshold shift is the vacuum step of a blank, which is the same stack with a layer of HfO₂, less this stack's.", "check_against_measurements": "This method missed its check: for six elements, differences between mean shifts were 0.32 V off, where 0.25 was allowed and predicting no change gives 0.44. That supports a large change's direction, and not its size. The other quantities are unchecked. Measured with Sc alone, in other stacks: −0.05 V for a whole film of its oxide, with fixed charge taken out (Adachi et al., ECS Transactions 11(4), 157, 2007). No measured shift was compared for Zr.", "limits": "There is no silicon channel, gate metal or fixed charge, and the layer was put at the interface by hand. The potentials have no explicit long-range electrostatics. PET-MAD's energies favour large dipoles more than r²SCAN's do, so it probably exaggerates differences between layers. The slab's free faces can set its gap. The melt's height is fixed by an assumed volume for each oxide, which the added thickness mostly repeats.", "note": "This is one small glass. Its step scatters from glass to glass by 0.6 to 1.2 V, depending on the layer, so only the mean of many is a prediction. A state's shares are as the DFT code divides it among the atoms, and another division would give other shares.", "zero_of_the_shifts": "The blank only adds HfO₂ to HfO₂, which should shift nothing, yet its vacuum step lies 0.26 ± 0.05 V from that of the stack with no layer, for an unknown cause. So the zero of these shifts is unsure by about that much, and those from the blank were mostly more negative than the measured ones. This layer's mean shift is negative from the blank and positive from the stack with no layer, so the calculation doesn't show which way it moves a threshold.", "threshold_shift_of_all_cells_V": {"mean": -0.124, "standard_error": 0.065, "cells": 127, "mean_from_the_stack_with_no_layer": 0.14}, "r2SCAN": {"vacuum_step_hafnia_less_silica_eV": -1.804, "slab_gap_eV": 4.019, "highest_filled_state_shares": {"O": 0.95, "Si": 0.0, "Hf": 0.03, "Zr": 0.0, "Sc": 0.02}, "lowest_empty_state_shares": {"O": 0.49, "Si": 0.0, "Hf": 0.47, "Zr": 0.04, "Sc": 0.01}, "threshold_shift_V": 0.26, "largest_force_left_eV_per_angstrom": 0.068, "dopants": {"Sc": {"effective_coordination_number": 5.01, "oxygen_bond_angstrom": 2.063, "share_of_its_oxygens_on_Si": 0.52, "share_of_its_oxygens_on_Hf": 0.52}, "Zr": {"effective_coordination_number": 4.62, "oxygen_bond_angstrom": 2.059, "share_of_its_oxygens_on_Si": 0.3, "share_of_its_oxygens_on_Hf": 0.7}}, "Si_O_Si_bridges": 40, "oxygens_on_one_Si": 16, "O_O_bonds": 0}, "structure_from_the_learned_potentials": {"cell_angstrom": [10.5, 10.5, 29.0], "elements": "O Si Si Si O O O Si O O O O O O O Si O O Si Si O O Si O O Si O O Si O Si O Si O Si O O O Si O O O O O Si Si O O O Si O O O O Si O O Si O O O O O Si O Si O Si Si Si O O O O O Hf O Hf O O Hf Hf Hf Hf Hf O O O Hf O O O O Hf O Hf O O O O O O O O O O O O O Hf O Hf Hf O Hf Hf O O O O Hf Hf O O O Hf O O Hf O Hf Hf Hf O O O Hf O O O O Hf O O Zr Zr O O Sc Sc O O Sc Sc O O O O O O O O Sc Sc O", "tags": "111010100110101011000100100011101000011111101111011010101000010100111010111121111111212121222221221212221222122122211111211122211122221122122121111111111111111111111", "positions_angstrom": [[10.002, 0.29, 14.701], [6.635, 8.532, 10.549], [4.88, 5.808, 14.915], [6.634, 8.382, 7.534], [8.589, 0.023, 16.676], [3.826, 2.789, 8.848], [3.31, 6.262, 14.68], [9.465, 2.589, 8.301], [0.504, 2.255, 7.837], [8.083, 8.731, 11.327], [0.33, 5.148, 10.031], [0.215, 10.23, 7.795], [2.538, 3.004, 14.163], [9.564, 5.928, 6.114], [6.576, 1.725, 11.591], [0.152, 10.073, 6.159], [1.339, 5.558, 12.5], [8.442, 6.161, 9.879], [8.408, 1.641, 5.864], [4.251, 2.934, 7.309], [5.741, 6.997, 7.535], [1.64, 0.649, 13.156], [5.97, 5.375, 7.456], [7.142, 5.053, 6.392], [6.185, 6.933, 10.566], [5.689, 0.572, 6.126], [8.088, 7.968, 6.99], [10.138, 7.206, 8.424], [10.477, 1.867, 10.897], [2.682, 4.408, 10.504], [7.005, 5.575, 10.203], [8.391, 1.663, 7.499], [3.718, 3.193, 10.445], [6.766, 9.087, 8.976], [2.854, 0.858, 6.172], [1.548, 0.157, 5.5], [4.211, 0.313, 5.456], [9.804, 0.983, 12.072], [9.998, 6.486, 9.81], [5.965, 6.104, 13.801], [5.062, 3.777, 11.115], [8.38, 2.326, 15.516], [1.061, 0.972, 10.031], [4.683, 4.481, 7.009], [0.12, 0.134, 13.174], [4.021, 0.511, 15.402], [0.938, 2.836, 16.744], [9.312, 2.344, 9.886], [3.076, 2.492, 6.247], [6.354, 3.258, 11.951], [10.43, 7.614, 10.87], [6.43, 4.784, 8.892], [10.324, 9.072, 12.914], [9.149, 4.119, 7.905], [9.389, 8.073, 12.012], [2.651, 0.53, 7.782], [5.626, 9.397, 11.43], [9.586, 7.378, 6.891], [9.504, 0.503, 5.466], [8.792, 3.213, 5.466], [6.974, 1.133, 5.276], [3.256, 2.057, 11.564], [6.045, 9.573, 6.621], [2.805, 1.812, 13.123], [5.433, 1.809, 7.163], [8.686, 4.574, 6.411], [0.686, 3.119, 11.614], [8.459, 0.758, 15.189], [1.265, 4.608, 11.235], [1.196, 0.878, 8.416], [7.343, 0.229, 14.193], [10.424, 8.464, 5.994], [8.391, 10.315, 19.746], [0.872, 5.009, 19.367], [1.562, 2.573, 19.944], [9.894, 6.403, 19.172], [10.125, 1.287, 21.909], [3.141, 4.093, 19.492], [4.843, 8.074, 19.976], [8.21, 2.5, 20.114], [8.142, 1.319, 18.342], [10.123, 3.367, 19.597], [10.209, 9.532, 19.609], [6.81, 9.018, 19.572], [6.625, 5.066, 23.298], [1.022, 5.18, 15.761], [4.877, 9.018, 23.662], [4.879, 2.744, 19.994], [4.877, 7.65, 22.192], [1.22, 8.098, 15.395], [3.121, 3.816, 21.712], [6.625, 6.534, 21.903], [10.129, 3.816, 21.715], [10.125, 5.065, 23.3], [3.123, 1.287, 21.906], [1.742, 1.32, 18.004], [4.872, 3.769, 23.662], [1.378, 9.015, 23.664], [9.393, 5.793, 17.338], [10.124, 6.535, 21.907], [6.314, 0.187, 18.593], [1.377, 3.768, 23.674], [1.374, 0.958, 23.724], [8.375, 0.961, 23.723], [7.587, 4.821, 15.654], [8.372, 6.213, 23.721], [6.632, 3.814, 21.714], [4.876, 0.959, 23.716], [8.641, 4.998, 19.822], [4.876, 2.4, 22.191], [6.633, 9.063, 21.708], [9.725, 4.094, 16.159], [1.375, 7.65, 22.189], [1.374, 6.212, 23.721], [8.376, 7.652, 22.19], [3.179, 7.924, 15.827], [6.601, 2.724, 17.93], [9.826, 8.281, 18.059], [9.132, 3.147, 17.871], [1.209, 7.945, 20.074], [10.125, 10.312, 23.295], [2.949, 9.037, 19.481], [6.626, 7.867, 18.024], [4.821, 5.249, 19.916], [3.127, 6.536, 21.907], [6.628, 10.315, 23.294], [10.127, 9.064, 21.708], [10.267, 1.13, 18.86], [6.681, 4.073, 19.563], [8.547, 7.8, 20.12], [1.374, 2.403, 22.198], [8.377, 2.404, 22.196], [3.124, 10.311, 23.293], [8.38, 3.77, 23.673], [2.633, 0.681, 16.215], [8.732, 7.715, 15.478], [3.124, 5.064, 23.298], [6.629, 1.286, 21.904], [3.433, 0.401, 19.067], [4.877, 6.212, 23.724], [8.379, 9.018, 23.665], [4.907, 6.563, 18.347], [3.124, 9.063, 21.707], [1.342, 9.826, 18.365], [2.568, 3.978, 16.039], [10.01, 8.879, 16.156], [5.184, 6.804, 16.202], [9.633, 4.591, 14.178], [6.415, 3.141, 15.638], [5.984, 0.278, 12.729], [4.263, 9.42, 15.199], [5.168, 1.406, 16.122], [0.381, 6.136, 14.039], [7.535, 6.561, 16.709], [6.536, 3.42, 13.555], [3.293, 5.307, 17.806], [3.404, 8.034, 17.805], [4.129, 0.991, 13.767], [9.066, 6.794, 12.94], [4.705, 4.277, 15.5], [7.34, 4.538, 11.464], [6.521, 5.361, 18.067], [4.922, 1.561, 18.28], [7.778, 5.257, 13.59], [3.25, 2.815, 17.856]]}, "structure_after_r2SCAN": {"cell_angstrom": [10.5, 10.5, 29.0], "elements": "O Si Si Si O O O Si O O O O O O O Si O O Si Si O O Si O O Si O O Si O Si O Si O Si O O O Si O O O O O Si Si O O O Si O O O O Si O O Si O O O O O Si O Si O Si Si Si O O O O O Hf O Hf O O Hf Hf Hf Hf Hf O O O Hf O O O O Hf O Hf O O O O O O O O O O O O O Hf O Hf Hf O Hf Hf O O O O Hf Hf O O O Hf O O Hf O Hf Hf Hf O O O Hf O O O O Hf O O Zr Zr O O Sc Sc O O Sc Sc O O O O O O O O Sc Sc O", "tags": "111010100110101011000100100011101000011111101111011010101000010100111010111121111111212121222221221212221222122122211111211122211122221122122121111111111111111111111", "positions_angstrom": [[10.023, 0.289, 14.656], [6.625, 8.522, 10.534], [4.854, 5.763, 14.801], [6.634, 8.382, 7.534], [8.561, -0.011, 16.586], [3.826, 2.789, 8.848], [3.295, 6.226, 14.558], [9.465, 2.589, 8.301], [0.504, 2.255, 7.837], [8.067, 8.744, 11.312], [0.35, 5.138, 10.002], [0.215, 10.23, 7.795], [2.522, 2.953, 14.092], [9.564, 5.928, 6.114], [6.604, 1.687, 11.494], [0.152, 10.073, 6.159], [1.32, 5.564, 12.469], [8.458, 6.144, 9.874], [8.408, 1.641, 5.864], [4.251, 2.934, 7.309], [5.741, 6.997, 7.535], [1.655, 0.584, 13.09], [5.97, 5.375, 7.456], [7.142, 5.053, 6.392], [6.202, 6.919, 10.563], [5.689, 0.572, 6.126], [8.088, 7.968, 6.99], [10.138, 7.206, 8.424], [10.473, 1.871, 10.884], [2.697, 4.4, 10.515], [7.02, 5.568, 10.189], [8.391, 1.663, 7.499], [3.72, 3.179, 10.434], [6.766, 9.087, 8.976], [2.854, 0.858, 6.172], [1.548, 0.157, 5.5], [4.211, 0.313, 5.456], [9.8, 0.98, 12.054], [10.012, 6.472, 9.798], [5.956, 6.056, 13.706], [5.062, 3.749, 11.11], [8.363, 2.295, 15.427], [1.054, 0.97, 10.029], [4.683, 4.481, 7.009], [0.123, 0.11, 13.126], [4.022, 0.461, 15.312], [0.905, 2.786, 16.637], [9.308, 2.357, 9.884], [3.076, 2.492, 6.247], [6.374, 3.208, 11.886], [10.425, 7.604, 10.86], [6.43, 4.784, 8.892], [10.299, 9.053, 12.891], [9.149, 4.119, 7.905], [9.365, 8.059, 11.982], [2.651, 0.53, 7.782], [5.583, 9.369, 11.393], [9.586, 7.378, 6.891], [9.504, 0.503, 5.466], [8.792, 3.213, 5.466], [6.974, 1.133, 5.276], [3.252, 2.015, 11.508], [6.045, 9.573, 6.621], [2.804, 1.762, 13.058], [5.433, 1.809, 7.163], [8.686, 4.574, 6.411], [0.687, 3.118, 11.604], [8.462, 0.731, 15.106], [1.27, 4.602, 11.217], [1.196, 0.878, 8.416], [7.373, 0.176, 14.099], [10.424, 8.464, 5.994], [8.35, 10.285, 19.614], [0.831, 4.977, 19.25], [1.528, 2.545, 19.824], [9.85, 6.373, 19.064], [10.076, 1.272, 21.787], [3.097, 4.066, 19.376], [4.802, 8.048, 19.857], [8.162, 2.471, 19.996], [8.097, 1.29, 18.223], [10.079, 3.335, 19.481], [10.164, 9.511, 19.493], [6.766, 8.991, 19.448], [6.576, 5.051, 23.176], [1.005, 5.148, 15.689], [4.828, 9.003, 23.54], [4.83, 2.717, 19.883], [4.828, 7.635, 22.07], [1.212, 8.045, 15.295], [3.072, 3.8, 21.59], [6.576, 6.518, 21.781], [10.08, 3.8, 21.593], [10.076, 5.049, 23.179], [3.074, 1.271, 21.785], [1.695, 1.294, 17.89], [4.823, 3.753, 23.541], [1.329, 8.999, 23.542], [9.356, 5.766, 17.238], [10.075, 6.519, 21.786], [6.267, 0.167, 18.499], [1.328, 3.752, 23.553], [1.325, 0.942, 23.602], [8.326, 0.946, 23.601], [7.561, 4.784, 15.571], [8.323, 6.197, 23.6], [6.583, 3.798, 21.593], [4.827, 0.944, 23.594], [8.605, 4.968, 19.712], [4.827, 2.384, 22.069], [6.584, 9.048, 21.587], [9.707, 4.065, 16.071], [1.326, 7.634, 22.067], [1.325, 6.196, 23.6], [8.327, 7.636, 22.068], [3.174, 7.879, 15.707], [6.552, 2.705, 17.817], [9.791, 8.247, 17.955], [9.078, 3.127, 17.768], [1.167, 7.926, 19.96], [10.076, 10.296, 23.173], [2.905, 9.002, 19.349], [6.592, 7.852, 17.898], [4.779, 5.227, 19.806], [3.078, 6.52, 21.785], [6.579, 10.299, 23.172], [10.078, 9.048, 21.586], [10.226, 1.112, 18.753], [6.647, 4.049, 19.443], [8.499, 7.777, 20.002], [1.326, 2.387, 22.076], [8.328, 2.388, 22.074], [3.075, 10.296, 23.172], [8.331, 3.754, 23.551], [2.634, 0.631, 16.12], [8.764, 7.681, 15.385], [3.075, 5.048, 23.177], [6.58, 1.27, 21.782], [3.38, 0.366, 18.967], [4.828, 6.196, 23.603], [8.33, 9.002, 23.543], [4.875, 6.529, 18.24], [3.076, 9.048, 21.585], [1.294, 9.795, 18.232], [2.552, 3.948, 15.944], [10.021, 8.86, 16.07], [5.154, 6.759, 16.093], [9.618, 4.573, 14.104], [6.393, 3.109, 15.572], [5.998, 0.256, 12.654], [4.275, 9.372, 15.103], [5.166, 1.352, 16.033], [0.352, 6.152, 13.993], [7.498, 6.55, 16.582], [6.549, 3.347, 13.489], [3.26, 5.278, 17.698], [3.362, 7.992, 17.687], [4.134, 0.952, 13.69], [9.036, 6.772, 12.886], [4.683, 4.241, 15.405], [7.351, 4.5, 11.42], [6.504, 5.351, 17.97], [4.871, 1.526, 18.181], [7.771, 5.204, 13.506], [3.213, 2.787, 17.742]]}, "run_times": ["melt and quench of 2 cells with the learned potential PET-MAD, 64 runs (165 atoms): 1,986 to 4,777 s each on 4 vCPUs (AMD EPYC, Intel Xeon).", "r²SCAN relaxation, 128 runs (165 atoms): 116 to 967 s each on 16 vCPUs (AMD EPYC, Intel Xeon).", "HSE06 single point, 4 runs (165 atoms): 430 to 681 s each on 16 vCPUs (AMD EPYC)."]}